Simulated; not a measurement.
{"formula": "Cs2SrMnCl6", "space_group": "Fm-3m", "property": "Bader charges", "method": {"name": "r²SCAN+U+rVV10 (U = 1.7 eV on Mn), with Bader's analysis of the density", "program": "our DFT code", "known_error": "In our tests on over 100 crystals, our DFT code's and VASP's mean charges of an element differed by 0.01 e in the median, and by about 0.3 e at most, in perchlorates, where our DFT code's match a calculation with all the electrons."}, "notes": ["A Bader charge is not an oxidation state: in a salt it's usually smaller, and in an alloy it also counts how the atoms share the space.", "Our own script averages the atoms' charges, and gives any maximum of the density on a bond between two like atoms of a non-metal or metalloid to those atoms.", "The remaining notes are on the crystal's structure and ground state.", "In our tests on five chlorides and bromides, the gap in r²SCAN with a U was up to 1.5 eV too narrow.", "r²SCAN+U+rVV10 can choose the wrong magnetic order, or give one to a crystal that really has none."], "values": {"mean_charges_e": {"Cs": 0.88, "Sr": 1.6, "Mn": 1.47, "Cl": -0.81}, "mean_basin_volumes_Å3": {"Cs": 38.9, "Sr": 17.7, "Mn": 11.0, "Cl": 33.0}}, "structure": {"cell": {"a": 10.677}, "sites": [["Cs", "8c", 0.25, 0.25, 0.25], ["Sr", "4a", 0, 0, 0], ["Mn", "4b", 0.5, 0.5, 0.5], ["Cl", "24e", 0.2637, 0, 0]], "relaxed_in": "r²SCAN+U+rVV10 (U = 1.7 eV on Mn)", "starting_structure": "a calculated one from the Alexandria database"}, "ground_state": {"method": "r²SCAN+U+rVV10", "program": "our DFT code", "energy_above_hull_meV_per_atom": 13, "magnetic_order": "antiferromagnetic"}, "notes_on_the_results": {"notes": ["The remaining notes are on the crystal's structure and ground state.", "The spins lie 7.5 Å or more apart and hardly couple, so they would be paramagnetic at all but the lowest temperatures."]}, "run_times": {"this_property": ["Our DFT code, r²SCAN+U+rVV10 single point with Bader charges (20 atoms, 64 k-points, spin-polarised): 34 s on 16 vCPUs (Intel Xeon)."]}}